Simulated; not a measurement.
{"formula": "YHfFe10", "space_group": "Pmmm", "property": "magnetic ground state among collinear orders", "method": {"name": "r²SCAN", "program": "dft", "known_error": "On metals of V to Ni other than oxides and halides in our tests, it told rightly whether a magnet has a net moment or is an antiferromagnet in 82 of 96, made strong magnets' net moments 14% too large on average, and gave moments to 13 of 22 that have no magnetic order. Its competing phases and elements may have used any of our builds. Put on one zero, their energies agreed within 0.13 meV per atom in nine of ten, but about one magnetic run in fifty ended in another state."}, "notes": ["The moments are spins alone, and a site's is that within a sphere whose radius is about 0.4 of its atom's shortest bond.", "A label such as Fe1 counts that element's sites, in the structure's order.", "The values with spin–orbit coupling rest on a further run, with no atom moved and the spins started along c. All the others leave it out.", "Moments that are too large can reverse the polarisation's sign, as they do in iron.", "r²SCAN puts the magnetic metals Cr, Fe and Co too low in energy beside many of their compounds, so one that has been made can seem unstable, most of all where that element is among its competing phases.", "In our tests r²SCAN made most magnetic metals' net moments too large, a few by over half. A weak moment can be several times too large, and even a large one may not be real."], "caution": "Some of these results are doubtful; see the notes after them.", "structure": {"cell": {"a": 3.971, "b": 4.973, "c": 8.676}, "sites": [["Y", "1a", 0, 0, 0], ["Hf", "1g", 0, 0.5, 0.5], ["Fe", "1d", 0.5, 0, 0.5], ["Fe", "1f", 0.5, 0.5, 0], ["Fe", "2q", 0, 0, 0.3394], ["Fe", "2r", 0, 0.5, 0.1771], ["Fe", "4v", 0.5, 0.2531, 0.2575]], "relaxed_in": "r²SCAN", "starting_structure": "a calculated one from the Alexandria database"}, "values": {"magnetic_order": "ferrimagnetic", "kind_of_order_is_decided_in_this_method": true, "net_moment_μB_per_formula_unit": 23.49, "magnetisation_T": 1.6, "site_moments_μB": {"Y": -0.35, "Hf": -0.53, "Fe1": 2.61, "Fe2": 2.88, "Fe3": 2.61, "Fe4": 2.65, "Fe5": 2.67}, "spin_polarisation_at_fermi_level_percent": -45, "with_spin_orbit": {"sizes_of_spin_moments_μB": {"Y": 0.34, "Hf": 0.52, "Fe": {"from": 2.62, "to": 2.9}}, "net_spin_moment_μB_per_formula_unit": 23.79}, "without_it_on_the_same_k_points": {"sizes_of_spin_moments_μB": {"Y": 0.34, "Hf": 0.52, "Fe": {"from": 2.62, "to": 2.9}}, "net_spin_moment_μB_per_formula_unit": 23.8}, "list_of_orders": [{"order": "parallel spins on Fe1, Fe2, Fe3, Fe4 and Fe5 with Hf opposed", "energy_meV_per_magnetic_atom": 0}, {"order": "spins opposed in none of the Fe1–Fe3 pairs at 2.43 Å, none of the Fe1–Fe5 pairs at 2.45 Å and half of the Fe2–Fe4 pairs at 2.51 Å", "energy_meV_per_magnetic_atom": 55}, {"order": "spins opposed in half of the Fe1–Fe3 pairs at 2.43 Å, half of the Fe1–Fe5 pairs at 2.45 Å and none of the Fe2–Fe4 pairs at 2.51 Å", "energy_meV_per_magnetic_atom": 66}, {"order": "spins opposed in all of the Fe1–Fe3 pairs at 2.43 Å, all of the Fe1–Fe5 pairs at 2.45 Å and none of the Fe2–Fe4 pairs at 2.51 Å", "energy_meV_per_magnetic_atom": 117}]}, "ground_state": {"method": "r²SCAN", "program": "dft", "energy_above_hull_meV_per_atom": 73}, "notes_on_the_results": {"notes": ["By their coarse meshes of k-points, the list's energies can be several meV off.", "The polarisation is averaged over about 0.1 eV, and is negative since it favours the minority spin.", "This is the lowest state found from 38 collinear starts. The list's distances and energies, per Fe, are from rougher runs with fewer k-points, on the structure relaxed from parallel spins. With the two compared states relaxed and with the full k-points, the best other state of short period whose large spins aren't parallel (spins opposed in none of the Fe1–Fe3 pairs at 2.43 Å, none of Fe1–Fe5 at 2.45 Å and all of Fe2–Fe4 at 2.51 Å) lies 98 meV per Fe higher. An order that turns over less often, as with two layers up and two down, or unevenly, as with one spin in four, lies closer to parallel spins, at +52 meV per Fe with the full k-points, but isn't counted as the best other state. At least one more order whose period is longer than the shortest in its direction lies closer too, and isn't counted either. The list leaves out further states, from +100 up."]}}